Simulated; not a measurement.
{"formula": "Cs2HgPb", "space_group": "Cmcm", "property": "lattice thermal conductivity", "of": {"temperature_K": 600}, "method": {"name": "the phonons' Boltzmann equation with three-phonon, four-phonon and isotope scattering, and wave-like tunnelling between branches, on forces from r²SCAN", "program": "The DFT code, phono3py 4.13 and FourPhonon 1.3, with our own scripts for the force constants", "known_error": "In our tests near 300 K, some in PBEsol, crystals that were too anharmonic for this method or had imaginary modes came out at 0.3 to 4 times the measured value."}, "notes": ["The crystal is taken as perfectly ordered, and any mixing of its elements on one kind of site, as in a solid solution, would usually lower the conductivity, and greatly if their masses differ widely.", "Wavevectors q are in the reciprocal axes of the conventional cell.", "The vibrations are calculated without spin–orbit coupling, which can shift them with such heavy atoms.", "The remaining notes are on the crystal's structure and ground state.", "Without spin–orbit coupling, the gap in r²SCAN of a compound of Pb, Bi or Po can be far wider than the real one, as it is in PbTe and Bi₂Te₃."], "caution": "Some of these results are doubtful; see the notes after them.", "structure": {"cell": {"a": 12.171, "b": 8.558, "c": 7.379}, "sites": [["Cs", "8g", 0.1663, 0.3321, 0.25], ["Hg", "4a", 0, 0, 0], ["Pb", "4c", 0, 0.745, 0.25]], "relaxed_in": "r²SCAN", "starting_structure": "a calculated one from the Open Quantum Materials Database"}, "values": {"conductivity_W_per_m_K": null}, "ground_state": {"method": "r²SCAN", "program": "dft", "energy_above_hull_meV_per_atom": 0, "magnetic_order": "none"}, "notes_on_the_results": {"notes": ["The conductivity isn't settled, since in displacements as large as thermal motion's at 600 K the cubic forces are 46.4% of the harmonic ones, and we trust force constants of the lattice at rest only up to 30%. The fitted force constants give no imaginary phonon.", "Its phonons' widths are on average 17.2% of their frequencies, counting none as over 100%, where we trust this perturbation theory only up to 8%. Without four-phonon scattering, whose calculated rates are unsure once they are so high, the mean width would be 10.3%. The solution itself came to 0.17 W/(m K), as a mean over directions. That and the figures below may be far off, and count as no values. In our tests, crystals that were too anharmonic mostly came out at 0.4 to 0.9 times their measured conductivities, but CuI at 4 times. The force constants were fitted to the forces in 140 randomly displaced supercells, with Born charges found by perturbation theory with r²SCAN.", "By direction, the solution came to 0.18 W/(m K) along a, 0.15 along b and 0.17 along c.", "The heat capacity is 0.86 MJ/(m³ K). In displacements as large as classical thermal motion's, the cubic forces are 46% of the harmonic ones. The strongest bonds set that figure, which says little of a loosely held atom. Over all the modes, most of which carry little heat, the phonons' widths are on average 17.2% of their frequencies, and would be 10.3% without four-phonon scattering. Four-phonon collisions make 27% of the scattering of those that carry the heat.", "Half of the heat is carried by phonons below 15 cm⁻¹, and nine tenths below 44, in a spectrum that reaches 135 and whose widest gap runs from 85 to 111. Half is carried by free paths of over 2.8 nm, in modes that hold 1.8% of the heat capacity. Half is carried by phonons that are faster than 0.89 km/s, and half by those that live longer than 3.0 ps. These medians follow whichever modes still carry the heat, so more scattering can raise them.", "By frequency, in steps of 10 cm⁻¹ from zero, the shares of the heat are 29, 36, 13, 8, 8 and 1%, with 5% above 60. By branch, counted from the lowest at each wavevector, the first 6 carry 23, 26, 21, 3, 3 and 2%, and the other 18 together 22%.", "These are the 8 modes with the largest shares of the heat on this mesh of 1,386 wavevectors, each with its number of equivalent wavevectors, its frequency, speed and lifetime, and their joint share: branch 2 at q = (1/7, 1/9, 1/11), ×8, 8 cm⁻¹, 1.4 km/s, 11 ps, 2.0%; branch 3 at q = (1/7, 1/9, 1/11), ×8, 12 cm⁻¹, 1.7 km/s, 6.5 ps, 1.8%; branch 3 at q = (1/7, 0, 0), ×2, 7 cm⁻¹, 1.8 km/s, 17 ps, 1.7%; branch 2 at q = (0, 0, 1/11), ×2, 5 cm⁻¹, 1.1 km/s, 39 ps, 1.6%; branch 3 at q = (0, 1/9, 1/11), ×4, 11 cm⁻¹, 1.8 km/s, 8.1 ps, 1.5%; branch 3 at q = (1/7, 0, 1/11), ×4, 9 cm⁻¹, 1.5 km/s, 11 ps, 1.4%; branch 3 at q = (0, 1/9, 0), ×2, 8 cm⁻¹, 1.8 km/s, 12 ps, 1.4%; branch 2 at q = (0, 1/9, 0), ×2, 5 cm⁻¹, 1.2 km/s, 29 ps, 1.3%. The modes nearest Γ also stand for the longer waves that the mesh misses, so their shares, and those of the lowest frequencies, depend on the mesh. The four-phonon rates are sampled at random, so the lifetime and share of a mode that is scattered mostly that way can be far off.", "It would be 30% higher without four-phonon scattering, the same with one isotope of each element, and the same by relaxation times, which treat every collision as resisting the flow. Tunnelling between modes gives 45% of it, or 0.07 W/(m K), which is left out of the shares of the heat above. Our own correction for the longest sound waves, which phono3py's mesh samples poorly, gives 5% of the conductivity. In grains of 100 nm, whose walls scatter every phonon, it is 0.16 W/(m K), or 94% as much. That includes 0.07 W/(m K) of tunnelling, which was calculated again with the walls' scattering added to the modes' widths. Of the heat in those grains, tunnelling aside, half is carried below 16 cm⁻¹ and nine tenths below 45, and the lowest three branches carry 68%. With tunnelling, the conductivity within such a grain is 0.17 W/(m K) along a, 0.14 along b and 0.16 along c. Tunnelling isn't calculated again for the mean values without four-phonon scattering and with one isotope of each element, but is held at 0.07 W/(m K).", "By the fitted force constants, the lowest optical mode at Γ is 22 cm⁻¹, moving the atoms mostly along a, with 54% of its kinetic energy on Cs and 46% on Pb; and the lowest mode of the waves that double the cell, at q = (0, 0, 1/2), is 15 cm⁻¹, moving the atoms mostly along a, with 48% of its kinetic energy on Cs and 43% on Pb. Under 40 cm⁻¹ the fit can be off by tens of cm⁻¹, and can hide a weak instability. A mode can be low because its atoms are heavy, so these shares needn't show which atom is held most loosely.", "At 600 K its phonons are strongly damped. Heat then also shifts their frequencies, which is left out, and can change the value by a third or more.", "A separate calculation of its harmonic spectrum, by frozen waves, found no imaginary mode at its own wavevectors."]}, "run_times": {"this_property": ["Drawing of randomly displaced supercells: 1 s on 4 vCPUs (AMD EPYC).", "r²SCAN single point, 78 runs: from 10 s (40 atoms, 4 k-points) to 67 s (40 atoms, 12 k-points) on 16 vCPUs (Intel Xeon), summing to 27 min.", "r²SCAN single point, 66 runs: from 12 s (24 atoms, 6 k-points) to 56 s (24 atoms, 9 k-points) on 4 vCPUs, summing to 34 min.", "r²SCAN DFPT permittivity and Born charges with their ground state (8 atoms, 5×5×5 k-mesh, 7×7×7 k-mesh for the density and further k-points of its own for the field's response): 5.2 min on 16 vCPUs (Intel Xeon).", "phono3py and FourPhonon, phonon Boltzmann transport with three-phonon scattering and randomly sampled four-phonon processes, after a fit of force constants to given forces (8 atoms, 1,386 three-phonon q-points): 4.3 min on 16 vCPUs (AMD EPYC).", "Together these used 12 vCPU-hours."]}}